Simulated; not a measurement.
{"formula": "Ba3SrSb2O9", "space_group": "P-3m1", "property": "band gap", "method": {"name": "HSE06, without phonons or spin–orbit coupling, but for the values that name the coupling", "program": "dft", "known_error": "In our tests on 31 oxides and halides of Zn, Cd, Ga, In, Ge, Sn or Sb, HSE06's gap was nearly always narrower than the measured one, by 0.55 eV on average."}, "notes": ["The change that spin–orbit coupling makes to the gap is from HSE06 made self-consistent with it."], "caution": "The crystal's structure or ground state is in some doubt; see the notes after the results.", "structure": {"cell": {"a": 5.961, "c": 7.471}, "sites": [["Ba", "1a", 0, 0, 0], ["Ba", "2d", "1/3", "2/3", 0.3303], ["Sr", "1b", 0, 0, 0.5], ["Sb", "2d", "1/3", "2/3", 0.8395], ["O", "3e", 0.5, 0, 0], ["O", "6i", 0.1775, 0.8225, 0.6974]], "relaxed_in": "r²SCAN", "starting_structure": "a calculated one from the Alexandria database"}, "values": {"band_gap_eV": 2.74, "gap_type": "indirect", "valence_top_at": "A", "conduction_bottom_at": "Γ", "least_direct_gap_eV": 2.89, "least_direct_gap_at": "Γ", "band_gap_with_spin_orbit_eV": 2.73, "least_direct_gap_with_spin_orbit_eV": 2.86}, "ground_state": {"method": "r²SCAN", "program": "dft", "energy_above_hull_meV_per_atom": 24, "band_gap_eV": 1.83, "band_gap_with_spin_orbit_eV": 1.82, "magnetic_order": "none"}, "notes_on_the_results": {"notes": ["The remaining notes are on the crystal's structure and ground state.", "The crystal lies 24 meV per atom above another structure of this formula, a measured one (COD 2104083) in space group P-1."]}, "run_times": {"this_property": ["HSE06 single point with band energies (15 atoms, 48 k-points, bands at 3 k-points): 22 s on 16 vCPUs (AMD EPYC).", "HSE06 single point (15 atoms, 18 k-points): 9 s on 16 vCPUs (AMD EPYC).", "HSE06+SOC single point (15 atoms, 18 k-points): 51 s on 16 vCPUs (AMD EPYC).", "Together these used 22 vCPU-minutes."]}}